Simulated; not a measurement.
{"material": "amorphous SiO₂/largely crystalline HfO₂ with an oxide layer of Ge", "family": "dipole layers between amorphous silica and largely crystalline hafnia", "design": {"dopant": "Ge", "codopant": null, "share": 50}, "added_cations_1e14_per_cm2": {"Ge": 7.26}, "method": "Learned potentials made this structure. NEP89 quenched the two films, and PET-MAD relaxed them, and then, with every mass set to 25 u, melted the middle of the stack at 5000 K, held it at 3200 K for 4.5 ps, cooled it to 1400 K in 9 ps and then to 100 K, and relaxed it. r²SCAN at 500 eV (PAW, Γ point, dipole correction) then relaxed it for up to 12 steps, towards 0.12 eV/Å. Atoms tagged 0 stayed where the potentials put them, and those tagged 2 moved as one body. The undoped stacks' and crystalline oxides' values were calculated beforehand in the DFT code, with the same PAW files. A threshold shift is the vacuum step of a blank, which is the same stack with a layer of HfO₂, less this stack's.", "check_against_measurements": "This method missed its check: for six elements, differences between mean shifts were 0.32 V off, where 0.25 was allowed and predicting no change gives 0.44. That supports a large change's direction, and not its size. The other quantities are unchecked. No measured shift was compared for Ge.", "limits": "There is no silicon channel, gate metal or fixed charge, and the layer was put at the interface by hand. The potentials have no explicit long-range electrostatics. PET-MAD's energies favour large dipoles more than r²SCAN's do, so it probably exaggerates differences between layers. The slab's free faces can set its gap. The melt's height is fixed by an assumed volume for each oxide, which the added thickness mostly repeats.", "note": "This is one small glass. Its step scatters from glass to glass by 0.6 to 1.2 V, depending on the layer, so only the mean of many is a prediction. A state's shares are as the DFT code divides it among the atoms, and another division would give other shares.", "zero_of_the_shifts": "The blank only adds HfO₂ to HfO₂, which should shift nothing, yet its vacuum step lies 0.26 ± 0.05 V from that of the stack with no layer, for an unknown cause. So the zero of these shifts is unsure by about that much, and those from the blank were mostly more negative than the measured ones.", "threshold_shift_of_all_cells_V": {"mean": 0.011, "standard_error": 0.078, "cells": 122, "mean_from_the_stack_with_no_layer": 0.277}, "r2SCAN": {"vacuum_step_hafnia_less_silica_eV": -1.155, "slab_gap_eV": 3.777, "highest_filled_state_shares": {"O": 0.95, "Si": 0.0, "Hf": 0.05, "Ge": 0.0}, "lowest_empty_state_shares": {"O": 0.61, "Si": 0.01, "Hf": 0.1, "Ge": 0.29}, "threshold_shift_V": -0.667, "largest_force_left_eV_per_angstrom": 0.077, "dopants": {"Ge": {"effective_coordination_number": 4.02, "oxygen_bond_angstrom": 1.76, "share_of_its_oxygens_on_Si": 0.11, "share_of_its_oxygens_on_Hf": 0.7}}, "Si_O_Si_bridges": 46, "oxygens_on_one_Si": 4, "O_O_bonds": 0}, "structure_from_the_learned_potentials": {"cell_angstrom": [10.5, 10.5, 29.0], "elements": "O O Si O O O O O O Si Si Si Si O O Si O Si O O O Si Si O O Si O O Si O O O O Si O Si Si O O Si O O O O O O O O Si O O O Si O O O O Si Si Si Si O Si Si O O O O O Si O O Hf O O Hf O Hf Hf O O O Hf Hf O O Hf O Hf O Hf O O O Hf O Hf O O O O O Hf O O O O O O O O O O O O O O O O Hf O O Hf Hf O O O Hf O O Hf Hf O O O Hf O O Hf Hf O Hf Hf Hf O Ge O Ge O Ge O O Ge O O O O Ge O O O Ge O Ge O O O Ge", "tags": "110010010100100011101110111010101001111001101001011001010110000100111010212121212121211122222212111112212222111211112111111211222211222212212122111111111111111111111111", "positions_angstrom": [[1.338, 10.38, 12.731], [4.308, 8.607, 9.798], [0.344, 5.976, 6.145], [9.718, 9.804, 5.334], [4.709, 2.104, 10.09], [4.152, 6.838, 7.832], [7.251, 0.693, 5.218], [9.63, 4.463, 10.511], [0.529, 8.757, 7.452], [6.845, 9.944, 11.174], [0.458, 9.596, 8.825], [3.5, 6.407, 6.405], [5.79, 5.542, 11.609], [6.832, 5.11, 6.695], [0.654, 3.058, 7.877], [5.507, 4.121, 6.564], [6.731, 10.441, 9.658], [9.238, 8.422, 10.93], [7.769, 5.597, 9.035], [6.113, 8.684, 7.838], [2.189, 2.539, 9.874], [5.614, 3.332, 9.606], [8.554, 5.638, 10.451], [4.323, 5.068, 5.948], [9.925, 8.675, 12.351], [2.139, 9.749, 11.464], [5.181, 4.87, 12.936], [5.189, 3.599, 8.072], [0.809, 2.086, 9.159], [5.562, 2.706, 5.692], [7.411, 5.557, 11.595], [8.28, 10.356, 7.421], [7.614, 0.647, 11.893], [6.818, 10.139, 8.105], [4.544, 0.043, 5.302], [3.334, 2.012, 10.888], [4.774, 3.328, 13.185], [5.447, 9.614, 11.913], [9.569, 9.352, 9.644], [5.759, 1.071, 5.855], [3.595, 9.379, 7.452], [5.223, 7.011, 11.553], [7.069, 2.85, 10.241], [9.48, 6.137, 7.075], [3.492, 2.812, 12.313], [8.721, 3.647, 7.426], [3.735, 7.748, 5.443], [1.489, 9.244, 10.065], [0.486, 8.895, 5.818], [10.284, 2.047, 10.428], [9.51, 6.914, 10.476], [1.92, 6.02, 6.623], [4.563, 8.34, 8.256], [8.661, 2.891, 12.367], [1.916, 9.595, 5.374], [5.221, 4.709, 10.353], [0.292, 7.362, 5.249], [4.516, 8.404, 11.376], [7.32, 2.23, 11.758], [8.717, 0.44, 5.95], [3.476, 9.358, 5.824], [0.119, 4.393, 5.666], [10.071, 3.192, 6.661], [9.964, 3.234, 11.48], [9.642, 1.796, 5.948], [0.574, 0.648, 8.448], [3.448, 10.095, 14.825], [3.13, 0.444, 11.081], [6.06, 2.469, 12.723], [8.234, 5.179, 7.562], [7.646, 8.56, 11.182], [5.866, 0.78, 7.451], [6.58, 5.863, 22.255], [6.117, 8.543, 19.319], [4.831, 6.977, 21.964], [4.742, 10.082, 19.6], [6.579, 4.49, 23.727], [2.976, 6.898, 18.437], [1.333, 3.2, 23.355], [6.785, 3.057, 19.688], [3.082, 4.491, 23.726], [8.013, 10.203, 17.794], [8.332, 8.45, 23.351], [2.896, 7.162, 14.801], [1.334, 9.705, 21.768], [3.0, 0.471, 20.178], [8.548, 3.913, 19.782], [10.282, 2.959, 19.714], [3.08, 5.863, 22.253], [3.081, 9.74, 23.727], [10.081, 0.617, 22.251], [10.081, 4.493, 23.728], [3.082, 2.05, 23.782], [6.582, 7.3, 23.78], [10.004, 6.633, 18.43], [1.333, 4.454, 21.771], [6.176, 7.693, 15.292], [3.841, 8.1, 16.626], [4.853, 6.148, 18.653], [5.284, 3.761, 17.46], [9.511, 6.635, 16.314], [8.33, 4.455, 21.772], [8.332, 3.199, 23.355], [0.992, 7.923, 18.604], [10.081, 2.052, 23.779], [3.08, 7.299, 23.778], [4.831, 1.728, 21.965], [10.081, 7.302, 23.779], [8.659, 4.868, 17.961], [2.704, 5.79, 20.077], [6.566, 0.366, 20.163], [8.33, 9.704, 21.767], [6.796, 1.859, 15.759], [10.024, 10.331, 20.022], [7.71, 7.413, 14.253], [3.3, 8.593, 19.383], [8.331, 6.979, 21.964], [1.368, 0.195, 17.809], [6.811, 5.624, 20.041], [8.234, 0.565, 16.119], [3.331, 3.25, 19.657], [4.476, 0.249, 17.717], [1.436, 9.777, 19.548], [6.581, 0.614, 22.255], [4.682, 7.325, 14.147], [1.835, 2.896, 17.321], [10.08, 9.743, 23.721], [1.332, 8.45, 23.351], [4.831, 9.701, 21.77], [1.333, 1.731, 21.964], [8.11, 9.634, 19.617], [1.527, 3.999, 19.758], [4.832, 4.452, 21.769], [6.582, 2.05, 23.781], [6.582, 9.741, 23.726], [4.832, 8.447, 23.354], [10.04, 5.59, 20.135], [8.331, 1.73, 21.964], [3.081, 0.614, 22.255], [9.619, 7.977, 14.165], [1.331, 6.98, 21.963], [5.12, 4.104, 19.426], [10.08, 5.865, 22.255], [4.832, 3.199, 23.353], [2.287, 5.721, 13.639], [1.726, 10.184, 14.413], [7.143, 4.596, 15.382], [6.518, 6.922, 18.86], [3.041, 8.513, 12.071], [4.364, 9.804, 16.304], [0.683, 3.599, 12.478], [9.169, 9.738, 15.028], [0.746, 4.916, 13.613], [0.601, 4.165, 15.234], [10.012, 6.08, 13.521], [6.03, 9.597, 15.698], [1.165, 1.126, 15.147], [8.121, 5.553, 16.434], [2.84, 5.791, 16.366], [1.262, 8.472, 14.752], [4.575, 3.226, 14.795], [5.931, 3.32, 15.936], [8.378, 7.63, 19.026], [1.673, 4.463, 16.54], [6.815, 6.722, 17.032], [9.626, 1.824, 16.776], [1.141, 5.257, 18.06], [0.816, 1.497, 16.83]]}, "structure_after_r2SCAN": {"cell_angstrom": [10.5, 10.5, 29.0], "elements": "O O Si O O O O O O Si Si Si Si O O Si O Si O O O Si Si O O Si O O Si O O O O Si O Si Si O O Si O O O O O O O O Si O O O Si O O O O Si Si Si Si O Si Si O O O O O Si O O Hf O O Hf O Hf Hf O O O Hf Hf O O Hf O Hf O Hf O O O Hf O Hf O O O O O Hf O O O O O O O O O O O O O O O O Hf O O Hf Hf O O O Hf O O Hf Hf O O O Hf O O Hf Hf O Hf Hf Hf O Ge O Ge O Ge O O Ge O O O O Ge O O O Ge O Ge O O O Ge", "tags": "110010010100100011101110111010101001111001101001011001010110000100111010212121212121211122222212111112212222111211112111111211222211222212212122111111111111111111111111", "positions_angstrom": [[1.272, 10.272, 12.742], [4.323, 8.574, 9.804], [0.344, 5.976, 6.145], [9.718, 9.804, 5.334], [4.642, 2.1, 10.065], [4.152, 6.838, 7.832], [7.251, 0.693, 5.218], [9.608, 4.444, 10.528], [0.529, 8.757, 7.452], [6.805, 9.92, 11.154], [0.458, 9.596, 8.825], [3.5, 6.407, 6.405], [5.783, 5.518, 11.633], [6.832, 5.11, 6.695], [0.654, 3.058, 7.877], [5.507, 4.121, 6.564], [6.699, 10.46, 9.652], [9.187, 8.406, 10.926], [7.776, 5.597, 9.035], [6.113, 8.684, 7.838], [2.127, 2.536, 9.903], [5.574, 3.319, 9.612], [8.549, 5.633, 10.456], [4.323, 5.068, 5.948], [9.758, 8.651, 12.403], [2.123, 9.728, 11.47], [5.221, 4.812, 12.963], [5.189, 3.599, 8.072], [0.769, 2.084, 9.162], [5.562, 2.706, 5.692], [7.402, 5.564, 11.591], [8.28, 10.356, 7.421], [7.588, 0.602, 11.898], [6.818, 10.139, 8.105], [4.544, 0.043, 5.302], [3.287, 2.017, 10.895], [4.73, 3.293, 13.192], [5.423, 9.587, 11.92], [9.576, 9.346, 9.662], [5.759, 1.071, 5.855], [3.595, 9.379, 7.452], [5.185, 6.98, 11.628], [7.013, 2.817, 10.263], [9.48, 6.137, 7.075], [3.45, 2.848, 12.289], [8.721, 3.647, 7.426], [3.735, 7.748, 5.443], [1.498, 9.244, 10.053], [0.486, 8.895, 5.818], [10.21, 2.022, 10.4], [9.516, 6.904, 10.488], [1.92, 6.02, 6.623], [4.563, 8.34, 8.256], [8.594, 2.865, 12.367], [1.916, 9.595, 5.374], [5.205, 4.701, 10.367], [0.292, 7.362, 5.249], [4.497, 8.37, 11.385], [7.259, 2.182, 11.772], [8.717, 0.44, 5.95], [3.476, 9.358, 5.824], [0.119, 4.393, 5.666], [10.071, 3.192, 6.661], [9.897, 3.188, 11.477], [9.642, 1.796, 5.948], [0.574, 0.648, 8.448], [3.311, 9.947, 14.882], [3.089, 0.455, 11.141], [5.99, 2.38, 12.74], [8.234, 5.179, 7.562], [7.583, 8.522, 11.09], [5.866, 0.78, 7.451], [6.286, 5.63, 22.341], [5.84, 8.354, 19.349], [4.537, 6.743, 22.05], [4.453, 9.88, 19.686], [6.285, 4.256, 23.813], [2.697, 6.712, 18.542], [1.039, 2.966, 23.441], [6.471, 2.86, 19.749], [2.788, 4.257, 23.812], [7.834, 10.036, 17.901], [8.037, 8.216, 23.437], [2.726, 7.01, 14.917], [1.04, 9.471, 21.854], [2.708, 0.264, 20.26], [8.247, 3.7, 19.867], [9.978, 2.745, 19.789], [2.786, 5.63, 22.338], [2.786, 9.506, 23.813], [9.787, 0.383, 22.337], [9.787, 4.259, 23.814], [2.787, 1.816, 23.868], [6.287, 7.066, 23.866], [9.733, 6.437, 18.524], [1.038, 4.22, 21.857], [6.042, 7.513, 15.342], [3.607, 7.947, 16.719], [4.578, 5.976, 18.721], [5.011, 3.622, 17.503], [9.283, 6.428, 16.41], [8.035, 4.221, 21.858], [8.037, 2.966, 23.44], [0.709, 7.731, 18.706], [9.787, 1.818, 23.865], [2.786, 7.065, 23.863], [4.537, 1.494, 22.05], [9.787, 7.069, 23.865], [8.391, 4.657, 18.054], [2.426, 5.584, 20.16], [6.283, 0.146, 20.253], [8.035, 9.47, 21.853], [6.486, 1.65, 15.887], [9.743, 10.133, 20.14], [7.547, 7.234, 14.258], [3.02, 8.399, 19.474], [8.036, 6.745, 22.049], [1.048, 0.006, 17.881], [6.524, 5.423, 20.117], [7.946, 0.353, 16.195], [3.034, 3.062, 19.698], [4.235, 0.06, 17.802], [1.14, 9.59, 19.62], [6.287, 0.38, 22.34], [4.508, 7.168, 14.257], [1.534, 2.705, 17.372], [9.786, 9.509, 23.806], [1.038, 8.216, 23.437], [4.537, 9.468, 21.856], [1.038, 1.497, 22.05], [7.827, 9.43, 19.706], [1.218, 3.789, 19.834], [4.538, 4.218, 21.855], [6.288, 1.816, 23.866], [6.288, 9.507, 23.812], [4.538, 8.214, 23.439], [9.758, 5.368, 20.218], [8.037, 1.497, 22.049], [2.787, 0.38, 22.341], [9.445, 7.862, 14.173], [1.037, 6.746, 22.048], [4.821, 3.92, 19.483], [9.786, 5.631, 22.341], [4.538, 2.965, 23.439], [2.201, 5.555, 13.732], [1.603, 10.039, 14.432], [6.966, 4.368, 15.454], [6.247, 6.721, 18.921], [3.02, 8.486, 12.052], [4.187, 9.623, 16.382], [0.617, 3.503, 12.486], [8.936, 9.541, 15.133], [0.649, 4.786, 13.658], [0.402, 4.017, 15.253], [9.97, 6.008, 13.543], [5.875, 9.41, 15.814], [0.98, 0.94, 15.191], [7.906, 5.339, 16.517], [2.549, 5.643, 16.475], [1.102, 8.336, 14.764], [4.428, 3.164, 14.778], [5.699, 3.156, 16.006], [8.095, 7.422, 19.11], [1.403, 4.287, 16.618], [6.575, 6.502, 17.088], [9.359, 1.639, 16.749], [0.841, 5.047, 18.14], [0.544, 1.297, 16.857]]}, "run_times": ["melt and quench of 2 cells with the learned potential PET-MAD, 64 runs (168 atoms): 2,081 to 5,471 s each on 4 vCPUs (AMD EPYC, Intel Xeon).", "r²SCAN relaxation, 127 runs (168 atoms): 105 to 749 s each on 16 vCPUs (AMD EPYC, Intel Xeon).", "HSE06 single point, 4 runs (168 atoms): 431 to 1,491 s each on 16 vCPUs (AMD EPYC, Intel Xeon)."]}